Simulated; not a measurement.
{"formula": "Fe6Rh3N", "space_group": "R-3m", "property": "plasma frequency and Fermi velocity", "method": {"name": "r²SCAN", "program": "The DFT code and BoltzTraP2 26.3.1", "known_error": "In our tests on 28 metals, its plasma frequencies missed the measured ones by 13% in the median and were mostly too high, most of all in the magnets Fe and FeSn, at 1.7 and 2.6 times the measured."}, "notes": ["BoltzTraP2 interpolated the bands from 290 irreducible k-points. The sums over the Fermi surface are at 300 K, without spin–orbit coupling. The plasma frequency is Drude's, unscreened. All electrons are taken to have one mean free path λ, which isn't calculated. Correlations that make electrons heavier are left out.", "These are the figures of the magnetic order that is given, and can change much with that order.", "The remaining notes are on the crystal's structure and ground state.", "r²SCAN can give a metal moments that are too large, or that the real one lacks, and can choose the wrong order."], "caution": "The crystal's structure or ground state is in some doubt; see the notes after the results.", "structure": {"cell": {"a": 8.019, "c": 13.16}, "sites": [["Fe", "18h", 0.1136, 0.8864, 0.0901], ["Fe", "18h", 0.1125, 0.8875, 0.4134], ["Rh", "18h", 0.1126, 0.8874, 0.7466], ["N", "3a", 0, 0, 0], ["N", "3b", 0, 0, 0.5]], "relaxed_in": "r²SCAN", "starting_structure": "a calculated one from the Alexandria database"}, "values": {"plasma_frequency_eV": 2.13, "rms_fermi_velocity_1e5_m_per_s": 1.95, "resistivity_times_mean_free_path_1e-16_ohm_m2": 27.5, "lowest_plasma_frequency_eV": 1.83, "highest_plasma_frequency_eV": 2.27, "resistivity_times_mean_free_path_along_best_axis_1e-16_ohm_m2": 25.8, "resistivity_times_mean_free_path_along_worst_axis_1e-16_ohm_m2": 31.4, "spin_polarisation_of_current_percent": 74}, "ground_state": {"method": "r²SCAN", "program": "dft", "energy_above_hull_meV_per_atom": 182, "magnetic_order": "ferromagnetic"}, "notes_on_the_results": {"notes": ["The plasma frequency is 2.27 eV in the ab plane and 1.83 along c, with a root mean square of 2.13.", "The resistivity times λ is 25.8 × 10⁻¹⁶ Ω m² in the ab plane and 31.4 along c, with a harmonic mean of 27.5.", "The mean plasma frequency is 1.99 eV for the majority spin and 0.77 eV for the minority spin, which add in squares. In these sums the two spins have 0.19 and 0.37 states per eV and atom, with root-mean-square velocities of 3.12 and 0.86 × 10⁵ m/s. With one relaxation time, the current's spin polarisation is 74%, in favour of the majority spin.", "The remaining notes are on the crystal's structure and ground state.", "The ground state leaves out spin–orbit coupling, which is strong on Rh, and can change or remove the moments, and with them the order and any gap."]}, "run_times": {"this_property": ["r²SCAN single point with band energies, 8 runs (20 atoms, 400 k-points, spin-polarised): from 45 s (bands at 100 k-points) to 4.4 min (bands at 160 k-points) on 16 vCPUs (Intel Xeon), summing to 12 min.", "BoltzTraP2, band interpolation and Boltzmann transport, 3 runs (20 atoms): from 6 s (23 bands, 50 irreducible k-points) to 7 s (24 bands, 290 irreducible k-points) on 4 vCPUs (Intel Xeon), summing to 19 s.", "Together these used 3.2 vCPU-hours."]}}